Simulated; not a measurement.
{"formula": "Na6VO5Br", "space_group": "F-43m", "property": "band gap", "method": {"name": "HSE06, without phonons or spin–orbit coupling, but for the values that name the coupling", "program": "dft"}, "values": {"band_gap_eV": 4.12, "gap_type": "indirect, but nearly direct", "valence_top_at": "W", "conduction_bottom_at": "Γ", "least_direct_gap_eV": 4.14, "least_direct_gap_at": "Γ", "band_gap_with_spin_orbit_eV": 4.12}, "structure": {"cell": {"a": 9.554}, "sites": [["Na", "24f", 0.2352, 0, 0], ["V", "4c", 0.25, 0.25, 0.25], ["O", "4a", 0, 0, 0], ["O", "16e", 0.3537, 0.3537, 0.3537], ["Br", "4d", 0.75, 0.75, 0.75]], "relaxed_in": "r²SCAN", "starting_structure": "a calculated one, made by putting other elements into a structure from the Materials Project or the Crystallography Open Database and relaxing it with the learned potential PET-OMat"}, "ground_state": {"method": "r²SCAN", "program": "dft", "energy_above_hull_meV_per_atom": 5, "band_gap_eV": 3.03, "magnetic_order": "none"}, "notes_on_the_results": {"notes": ["Spin–orbit coupling doesn't change the gap in r²SCAN on this structure, and so is taken not to change HSE06's."], "on_the_method": {"known_error": "In our tests on 35 oxides of early transition metals to which it gave over 4 eV, HSE06's gap was always wider than the measured one, mostly an edge of absorption, by 1.0 eV on average."}}, "run_times": {"this_property": ["HSE06 single point with band energies (13 atoms, 3×3×3 k-mesh, bands at 3 k-points): 19 s on 16 vCPUs (Intel Xeon).", "r²SCAN+SOC single point with band energies (13 atoms, 4×4×4 k-mesh, with a search for the band edges over many further k-points): 12 s on 16 vCPUs (AMD EPYC).", "Together these used 8.3 vCPU-minutes.", "Of these, the runs added for a study of the band edges with spin–orbit coupling (methods run: r²SCAN+SOC) used 3.2 vCPU-minutes.", "A calculation may also rest on runs that weren't added for it."]}}